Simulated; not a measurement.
{"material": "amorphous SiO₂/largely crystalline HfO₂ with an oxide layer of 75% Sn and 25% Tm", "family": "dipole layers between amorphous silica and largely crystalline hafnia", "design": {"dopant": "Sn", "codopant": "Tm", "share": 25}, "added_cations_1e14_per_cm2": {"Sn": 5.44, "Tm": 1.81}, "method": "Learned potentials made this structure. NEP89 quenched the two films, and PET-MAD relaxed them, and then, with every mass set to 25 u, melted the middle of the stack at 5000 K, held it at 3200 K for 4.5 ps, cooled it to 1400 K in 9 ps and then to 100 K, and relaxed it. r²SCAN in our DFT code at 500 eV (PAW, Γ point, dipole correction) then relaxed it for up to 12 steps, towards 0.12 eV/Å. Atoms tagged 0 stayed where the potentials put them, and those tagged 2 moved as one body. The undoped stacks' and crystalline oxides' values were calculated beforehand in our DFT code, with the same PAW files. A threshold shift is the vacuum step of a blank, which is the same stack with a layer of HfO₂, less this stack's. The learned potential is poor for open 4f shells, so it melted Lu in place of Tm, and only the DFT relaxation tells the two apart. There Tm is trivalent, with its 4f electrons held in the core, so their levels are left out of the gap.", "check_against_measurements": "This method missed its check: for six elements, differences between mean shifts were 0.32 V off, where 0.25 was allowed and predicting no change gives 0.44. That supports a large change's direction, and not its size. The other quantities are unchecked. No measured shift was compared for Sn. No measured shift was compared for Tm.", "limits": "There is no silicon channel, gate metal or fixed charge, and the layer was put at the interface by hand. The potentials have no explicit long-range electrostatics. PET-MAD's energies favour large dipoles more than r²SCAN's do, so it probably exaggerates differences between layers. The slab's free faces can set its gap. The melt's height is fixed by an assumed volume for each oxide, which the added thickness mostly repeats.", "note": "This is one small glass. Its step scatters from glass to glass by 0.6 to 1.2 V, depending on the layer, so only the mean of many is a prediction. A state's shares are as our DFT code divides it among the atoms, and another division would give other shares.", "caution": "Some of these results are doubtful; see the notes after them.", "zero_of_the_shifts": "The blank only adds HfO₂ to HfO₂, which should shift nothing, yet its vacuum step lies 0.26 ± 0.05 V from that of the stack with no layer, for an unknown cause. So the zero of these shifts is unsure by about that much, and those from the blank were mostly more negative than the measured ones. This layer's mean shift is negative from the blank and positive from the stack with no layer, so the calculation doesn't show which way it moves a threshold.", "threshold_shift_of_all_cells_V": {"mean": -0.07, "standard_error": 0.075, "cells": 117, "mean_from_the_stack_with_no_layer": 0.19}, "r2SCAN": {"vacuum_step_hafnia_less_silica_eV": -2.572, "slab_gap_eV": 1.851, "highest_filled_state_shares": {"Si": 0.03, "O": 0.95, "Hf": 0.0, "Sn": 0.0, "Tm": 0.01}, "lowest_empty_state_shares": {"Si": 0.0, "O": 0.53, "Hf": 0.07, "Sn": 0.4, "Tm": 0.0}, "threshold_shift_V": 1.154, "largest_force_left_eV_per_angstrom": 0.215, "dopants": {"Sn": {"effective_coordination_number": 5.2, "oxygen_bond_angstrom": 2.053, "share_of_its_oxygens_on_Si": 0.39, "share_of_its_oxygens_on_Hf": 0.71}, "Tm": {"effective_coordination_number": 4.45, "oxygen_bond_angstrom": 2.157, "share_of_its_oxygens_on_Si": 0.3, "share_of_its_oxygens_on_Hf": 0.6}}, "Si_O_Si_bridges": 38, "oxygens_on_one_Si": 20, "O_O_bonds": 0}, "structure_from_the_learned_potentials": {"cell_angstrom": [10.5, 10.5, 29.0], "elements": "Si O O Si Si Si Si O O Si Si O Si O O O O O O Si O O Si O O O O Si O Si O Si O O O O O O Si O O O Si O Si O Si Si O Si O Si Si O O Si O O O O O O O Si O Si O O O O O O O O O Hf Hf Hf O O O Hf O Hf O Hf O Hf Hf Hf O O O Hf O O Hf Hf O O Hf Hf O O O Hf O O Hf O O Hf O O O O O Hf Hf O O Hf O O Hf O O Hf Hf O O O O O O O O O O O Hf O O O Sn O Sn O O Tm O O O O O O O O O O Sn Sn Sn O O Sn Tm", "tags": "00011000001101010111011001100101111101110100111110001101111001001010101012121222221222212211211211212121112211121121212211221222211121121121112211111111111111111111111", "positions_angstrom": [[0.76, 0.581, 5.723], [4.452, 4.374, 7.888], [8.65, 3.185, 6.612], [5.05, 3.482, 13.215], [10.076, 4.836, 10.369], [4.683, 7.5, 6.422], [5.706, 1.906, 5.815], [0.191, 9.733, 6.429], [2.17, 0.05, 5.07], [8.631, 1.666, 6.022], [6.291, 7.15, 10.244], [4.717, 7.42, 10.134], [9.533, 9.768, 7.572], [0.089, 8.423, 15.759], [4.379, 6.017, 5.809], [9.433, 6.058, 15.699], [1.183, 1.844, 6.648], [4.908, 2.283, 12.08], [0.718, 3.763, 10.888], [0.78, 2.297, 11.575], [5.341, 3.475, 5.55], [5.818, 10.125, 8.968], [6.544, 5.812, 12.932], [3.704, 10.429, 7.325], [3.813, 7.754, 7.778], [2.228, 8.38, 9.806], [0.123, 6.348, 10.223], [9.352, 4.511, 7.215], [2.787, 3.875, 5.912], [1.889, 4.313, 15.465], [4.206, 8.718, 5.432], [9.471, 7.507, 16.475], [10.217, 9.941, 8.985], [7.795, 6.504, 13.707], [0.799, 4.424, 16.595], [5.656, 10.375, 11.566], [7.197, 1.58, 5.272], [8.053, 0.291, 10.325], [3.233, 4.368, 8.98], [6.457, 6.045, 11.372], [8.646, 0.603, 7.265], [3.749, 3.772, 10.367], [1.56, 3.396, 6.859], [2.054, 3.38, 8.404], [3.356, 7.389, 9.269], [5.742, 9.201, 14.591], [0.994, 8.3, 14.433], [3.76, 2.259, 10.914], [0.176, 7.332, 13.319], [7.62, 7.162, 7.571], [9.89, 1.242, 5.029], [4.726, 0.668, 8.355], [6.631, 10.003, 10.394], [2.362, 1.833, 11.633], [8.622, 8.436, 7.568], [9.634, 10.442, 10.421], [7.024, 6.568, 8.936], [3.99, 1.344, 9.611], [1.378, 5.122, 14.127], [9.582, 4.357, 8.812], [0.354, 4.46, 6.58], [10.103, 9.274, 11.396], [4.675, 0.869, 5.095], [4.265, 4.461, 6.264], [10.367, 1.355, 10.674], [3.661, 10.243, 5.7], [2.744, 5.875, 9.208], [8.454, 5.859, 6.986], [0.122, 1.281, 15.631], [5.608, 1.663, 7.432], [9.178, 4.929, 11.769], [6.298, 7.531, 6.684], [8.18, 2.418, 16.348], [6.496, 1.518, 23.968], [7.134, 9.915, 18.734], [5.058, 1.517, 22.443], [0.944, 7.814, 11.207], [10.313, 5.012, 22.438], [6.17, 10.266, 22.156], [8.941, 5.011, 23.907], [3.644, 6.772, 21.963], [10.308, 1.516, 22.44], [9.985, 5.055, 20.355], [5.055, 8.518, 22.448], [3.642, 10.27, 21.96], [7.643, 10.265, 23.54], [8.902, 3.256, 21.955], [5.749, 8.388, 18.599], [7.646, 6.764, 23.541], [7.646, 3.261, 23.538], [9.838, 0.036, 18.055], [3.391, 4.87, 15.824], [3.684, 8.522, 23.92], [9.328, 4.132, 16.727], [2.222, 0.118, 16.298], [8.896, 6.766, 21.956], [3.562, 10.371, 19.842], [8.886, 10.421, 19.724], [1.244, 8.517, 23.968], [7.194, 6.944, 19.222], [2.393, 6.766, 23.545], [9.231, 3.173, 19.799], [6.179, 3.265, 22.147], [4.602, 1.552, 20.218], [9.889, 7.079, 17.968], [6.191, 5.253, 18.34], [0.929, 3.264, 22.148], [6.502, 5.012, 23.968], [1.775, 0.882, 14.386], [10.262, 2.819, 18.122], [2.54, 7.026, 12.153], [2.395, 3.264, 23.542], [5.162, 8.11, 16.673], [1.797, 0.245, 19.245], [0.922, 6.766, 22.154], [4.8, 8.707, 20.361], [0.92, 10.267, 22.154], [9.102, 6.767, 19.734], [2.391, 10.268, 23.544], [8.936, 8.516, 23.911], [3.82, 4.449, 13.016], [3.224, 6.22, 13.73], [3.686, 1.517, 23.917], [3.651, 3.263, 21.959], [0.94, 1.115, 17.648], [6.171, 6.767, 22.157], [1.249, 5.014, 23.968], [10.307, 8.517, 22.44], [5.062, 5.014, 22.444], [0.367, 2.061, 13.141], [8.034, 8.227, 16.349], [9.755, 8.571, 20.315], [8.892, 10.267, 21.954], [5.29, 4.629, 20.23], [2.456, 4.752, 19.757], [6.496, 8.516, 23.971], [6.552, 5.747, 16.468], [5.46, 3.339, 17.83], [1.244, 1.52, 23.969], [10.155, 1.47, 20.405], [4.13, 9.769, 15.964], [2.925, 2.457, 17.967], [3.69, 5.015, 23.913], [8.936, 1.511, 23.913], [6.504, 7.448, 15.334], [5.129, 0.964, 16.441], [9.712, 5.584, 13.648], [4.239, 9.764, 18.112], [6.489, 4.215, 13.093], [6.836, 1.451, 17.669], [5.182, 2.668, 14.593], [2.358, 2.747, 15.177], [1.098, 9.679, 13.633], [8.216, 4.527, 18.45], [9.27, 3.883, 14.598], [7.118, 8.467, 10.592], [4.655, 6.562, 18.628], [3.671, 0.304, 14.198], [5.32, 6.549, 13.791], [7.772, 1.828, 19.528], [3.823, 3.352, 19.644], [4.138, 2.827, 16.327], [2.839, 6.705, 19.691], [2.497, 7.807, 14.874], [7.787, 0.961, 13.575], [9.112, 1.897, 14.512], [5.757, 0.504, 13.491]]}, "structure_after_r2SCAN": {"cell_angstrom": [10.5, 10.5, 29.0], "elements": "Si O O Si Si Si Si O O Si Si O Si O O O O O O Si O O Si O O O O Si O Si O Si O O O O O O Si O O O Si O Si O Si Si O Si O Si Si O O Si O O O O O O O Si O Si O O O O O O O O O Hf Hf Hf O O O Hf O Hf O Hf O Hf Hf Hf O O O Hf O O Hf Hf O O Hf Hf O O O Hf O O Hf O O Hf O O O O O Hf Hf O O Hf O O Hf O O Hf Hf O O O O O O O O O O O Hf O O O Sn O Sn O O Tm O O O O O O O O O O Sn Sn Sn O O Sn Tm", "tags": "00011000001101010111011001100101111101110100111110001101111001001010101012121222221222212211211211212121112211121121212211221222211121121121112211111111111111111111111", "positions_angstrom": [[0.76, 0.581, 5.723], [4.452, 4.374, 7.888], [8.65, 3.185, 6.612], [4.93, 3.384, 13.291], [10.032, 4.825, 10.363], [4.683, 7.5, 6.422], [5.706, 1.906, 5.815], [0.191, 9.733, 6.429], [2.17, 0.05, 5.07], [8.631, 1.666, 6.022], [6.252, 7.091, 10.245], [4.68, 7.367, 10.139], [9.533, 9.768, 7.572], [0.1, 8.172, 15.935], [4.379, 6.017, 5.809], [9.286, 5.915, 15.684], [1.183, 1.844, 6.648], [4.783, 2.222, 12.129], [0.682, 3.773, 10.918], [0.701, 2.28, 11.527], [5.341, 3.475, 5.55], [5.803, 10.1, 8.961], [6.434, 5.708, 12.896], [3.704, 10.429, 7.325], [3.813, 7.754, 7.778], [2.209, 8.35, 9.839], [0.065, 6.35, 10.293], [9.352, 4.511, 7.215], [2.787, 3.875, 5.912], [1.762, 4.178, 15.526], [4.206, 8.718, 5.432], [9.327, 7.341, 16.482], [10.191, 9.895, 9.008], [7.686, 6.429, 13.662], [0.606, 4.184, 16.604], [5.568, 10.328, 11.535], [7.197, 1.58, 5.272], [8.003, 0.232, 10.358], [3.23, 4.364, 8.972], [6.382, 5.926, 11.338], [8.646, 0.603, 7.265], [3.722, 3.766, 10.381], [1.56, 3.396, 6.859], [2.054, 3.38, 8.404], [3.332, 7.367, 9.251], [5.509, 9.089, 14.541], [0.906, 8.172, 14.534], [3.689, 2.243, 10.897], [0.099, 7.239, 13.403], [7.62, 7.162, 7.571], [9.89, 1.242, 5.029], [4.726, 0.668, 8.355], [6.578, 9.946, 10.394], [2.275, 1.803, 11.596], [8.622, 8.436, 7.568], [9.591, 10.433, 10.414], [7.032, 6.57, 8.946], [3.972, 1.332, 9.612], [1.312, 5.08, 14.235], [9.582, 4.357, 8.812], [0.354, 4.46, 6.58], [10.103, 9.326, 11.446], [4.675, 0.869, 5.095], [4.265, 4.461, 6.264], [10.278, 1.384, 10.599], [3.661, 10.243, 5.7], [2.707, 5.862, 9.201], [8.454, 5.859, 6.986], [-0.121, 1.169, 15.579], [5.608, 1.663, 7.432], [9.099, 4.866, 11.756], [6.298, 7.531, 6.684], [7.967, 2.358, 16.239], [5.966, 1.206, 24.001], [6.77, 9.63, 18.798], [4.528, 1.204, 22.475], [0.906, 7.833, 11.215], [9.783, 4.7, 22.471], [5.64, 9.953, 22.188], [8.411, 4.699, 23.939], [3.114, 6.46, 21.996], [9.778, 1.204, 22.472], [9.54, 4.772, 20.392], [4.526, 8.206, 22.481], [3.112, 9.958, 21.993], [7.113, 9.953, 23.573], [8.372, 2.944, 21.988], [5.388, 8.21, 18.551], [7.116, 6.452, 23.573], [7.117, 2.949, 23.571], [9.341, -0.073, 17.972], [3.262, 4.614, 16.019], [3.155, 8.21, 23.953], [9.138, 4.005, 16.698], [1.97, -0.007, 16.279], [8.366, 6.454, 21.989], [3.045, 10.092, 19.827], [8.546, 10.134, 19.727], [0.714, 8.205, 24.0], [6.739, 6.687, 19.195], [1.863, 6.454, 23.578], [8.833, 2.904, 19.786], [5.649, 2.953, 22.18], [4.069, 1.275, 20.254], [9.501, 6.852, 18.01], [5.953, 5.056, 18.028], [0.4, 2.952, 22.18], [5.972, 4.7, 24.001], [1.566, 0.792, 14.342], [9.944, 2.624, 18.154], [2.457, 6.998, 12.21], [1.865, 2.952, 23.574], [5.134, 8.044, 16.639], [1.322, -0.08, 19.186], [0.392, 6.454, 22.187], [4.048, 8.113, 20.298], [0.39, 9.955, 22.187], [8.657, 6.46, 19.732], [1.861, 9.955, 23.577], [8.407, 8.204, 23.944], [3.699, 4.355, 13.124], [3.113, 6.146, 13.735], [3.156, 1.205, 23.949], [3.121, 2.951, 21.992], [0.554, 0.917, 17.561], [5.641, 6.455, 22.19], [0.72, 4.702, 24.0], [9.777, 8.205, 22.473], [4.532, 4.702, 22.476], [0.232, 1.972, 13.086], [7.974, 8.172, 16.196], [9.317, 8.274, 20.326], [8.363, 9.955, 21.986], [4.663, 4.6, 20.305], [2.094, 4.617, 19.635], [5.967, 8.203, 24.003], [6.426, 5.645, 16.298], [5.109, 3.157, 17.931], [0.714, 1.208, 24.002], [9.711, 1.188, 20.43], [3.823, 9.55, 15.896], [2.559, 2.185, 17.949], [3.16, 4.703, 23.945], [8.406, 1.199, 23.946], [6.433, 7.421, 15.202], [4.862, 0.75, 16.53], [9.609, 5.507, 13.614], [3.811, 9.469, 18.14], [6.367, 4.121, 13.14], [6.771, 1.091, 17.485], [5.049, 2.538, 14.66], [2.185, 2.612, 15.148], [0.927, 9.544, 13.733], [7.894, 4.366, 18.405], [9.163, 3.799, 14.552], [7.047, 8.41, 10.668], [4.318, 6.326, 18.289], [3.47, 0.197, 14.222], [5.216, 6.462, 13.755], [7.382, 1.59, 19.422], [3.42, 3.065, 19.557], [3.897, 2.565, 16.342], [3.3, 6.131, 19.947], [2.48, 7.793, 14.948], [7.612, 0.799, 13.605], [8.939, 1.848, 14.391], [5.557, 0.412, 13.462]]}, "notes_on_the_results": {"known_limit": "Where our DFT code holds a lanthanide's 4f shell in the core, it uses pslibrary's PAW files with an added f projector. That projector was set by agreement with VASP, so a repeat in VASP isn't wholly independent. "}, "run_times": ["melt and quench of 2 cells with the learned potential PET-MAD, 64 runs (167 atoms): 2,134 to 5,450 s each on 4 vCPUs (AMD EPYC, Intel Xeon).", "r²SCAN relaxation in our DFT code, 127 runs (167 atoms): 148 to 1,973 s each on 16 vCPUs (AMD EPYC, Intel Xeon).", "HSE06 single point in our DFT code, 4 runs (167 atoms): 492 to 807 s each on 16 vCPUs (AMD EPYC)."]}